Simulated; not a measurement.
{"formula": "Ca4Pd4As3", "space_group": "C2/c", "property": "relaxed structure and formation energy", "method": {"name": "r²SCAN", "program": "dft", "known_error": "On compounds other than oxides and halides in our tests, it missed measured formation enthalpies by 0.06 eV per atom and volumes by 1.6% on average. Its competing phases and elements may have used any of our builds. Put on one zero, their energies agreed within 0.13 meV per atom in nine of ten, but about one magnetic run in fifty ended in another state."}, "notes": ["A learned potential took the relaxation's first steps, and DFT finished it. No distortion of lower symmetry was looked for, except any that an order of spins or orbitals brings, so the crystal may be unstable against one.", "The hull is built from a list of measured and predicted phases of these elements, in the same method. Most of those were relaxed by a learned potential and then loosely by DFT, which in a few left the potential's cell as it was.", "In our tests the cohesive energies of 22 transition metals missed by 0.4 eV per atom on average, and a compound carries its elements' errors in proportion.", "The states at the Fermi level are averaged over about 0.1 eV.", "A label such as Ca1 counts that element's sites, in the structure's order.", "The formation energy is relative to fcc Ca, fcc Pd (ferromagnetic in r²SCAN, unlike the real metal; the moments lower that metal by about 10 meV per Pd atom) and black As (not its usual form).", "Our list of phases has no other structure of this formula, so none was compared."], "structure": {"cell": {"a": 21.322, "b": 5.515, "c": 8.024, "beta": 109.83}, "sites": [["Ca", "8f", 0.0688, 0.1332, 0.1696], ["Ca", "8f", 0.1706, 0.3714, 0.8942], ["Pd", "8f", 0.0614, 0.3814, 0.5085], ["Pd", "8f", 0.2263, 0.1405, 0.2956], ["As", "4e", 0, 0.6739, 0.25], ["As", "8f", 0.1661, 0.1297, 0.5427]], "relaxed_in": "r²SCAN", "before_relaxation": {"source": "a guess, made by putting other elements into another crystal's structure, and relaxing or resizing it with learned potentials", "space_group": "C2/c", "cell": {"a": 21.284, "b": 5.554, "c": 8, "beta": 110.32}, "sites": [["Ca", "8f", 0.0687, 0.1368, 0.1729], ["Ca", "8f", 0.1691, 0.3692, 0.896], ["Pd", "8f", 0.0605, 0.3777, 0.5115], ["Pd", "8f", 0.226, 0.1453, 0.3115], ["As", "4e", 0, 0.6644, 0.25], ["As", "8f", 0.1656, 0.1271, 0.5518]]}}, "values": {"formation_energy_eV_per_atom": -1.015, "energy_above_hull_meV_per_atom": 10, "cohesive_energy_eV_per_atom": 4.05, "band_gap_eV": 0.0, "states_at_fermi_level_per_eV_per_atom": 0.3, "unenhanced_sommerfeld_coefficient_mJ_per_K2_per_mol_of_atoms": 0.72, "density_g_per_cm3": 6.07, "volume_Å3_per_atom": 20.17, "magnetic_order": "none", "dimensions_of_bonding": 3, "is_polar": false, "nearest_neighbours_Å": {"Pd–As": 2.49, "Ca–Pd": 2.95, "Ca–As": 2.98}, "neighbours": {"Ca1": "5 Pd at 2.95 to 3.16 Å, 5 As at 2.98 to 3.48 Å and 4 Ca (2 at 3.57, 1 at 3.58 and 1 at 3.61 Å)", "Ca2": "4 As at 3.01 to 3.43 Å, 7 Pd at 3.07 to 3.29 Å and 3 Ca (1 at 3.50, 1 at 3.57 and 1 at 3.61 Å) [1 more As at 3.64 Å]", "Pd1": "3 As (1 at 2.56, 1 at 2.60 and 1 at 2.70 Å), 1 Pd at 2.89 Å and 6 Ca at 2.95 to 3.18 Å", "Pd2": "3 As (1 at 2.49, 1 at 2.56 and 1 at 2.71 Å), 4 Ca at 3.07 to 3.16 Å and 2 Pd at 3.11 Å", "As1": "4 Pd (2 at 2.60 and 2 at 2.70 Å) and 8 Ca at 3.10 to 3.48 Å [distorted AsPd₄Ca₈ icosahedron]", "As2": "4 Pd (1 at 2.49, 2 at 2.56 and 1 at 2.71 Å) and 5 Ca at 2.98 to 3.09 Å"}, "lowest_mixture_of_other_formulas": [{"formula": "CaPdAs", "space_group": "P-6m2", "share_of_atoms": 0.636, "formation_energy_eV_per_atom": -1.058, "structure_is_by_analogy": true}, {"formula": "CaPd2", "space_group": "Fd-3m", "share_of_atoms": 0.182, "formation_energy_eV_per_atom": -0.716, "structure_is_from": "the Materials Project"}, {"formula": "Ca3PdAs2", "space_group": "Pnma", "share_of_atoms": 0.182, "formation_energy_eV_per_atom": -1.222, "structure_is_from": "Alexandria"}], "energy_above_that_mixture_meV_per_atom": 10}, "notes_on_the_results": {"notes": ["Through its 5 As, Ca1 shares a face with 1 Ca, edges with 7 Ca and 5 Pd, and corners with 12 Ca (Ca–As–Ca 110 to 176°) and 10 Pd. Through its 4 As, Ca2 shares a face with 1 Ca, edges with 2 Ca and 3 Pd, and corners with 12 Ca (Ca–As–Ca 88 to 172°) and 10 Pd. Through its 3 As, Pd1 shares edges with 6 Ca and 1 Pd, and corners with 9 Ca and 7 Pd (Pd–As–Pd 103 to 167°). Through its 3 As, Pd2 shares edges with 2 Ca and 1 Pd, and corners with 11 Ca and 7 Pd (Pd–As–Pd 76 to 127°).", "No lower state came from starting with parallel spins."]}, "run_times": {"relaxation_and_ground_state": ["The learned potential PET-MAD, first guess at the structure, which DFT may not use (22 atoms): 25 s on 4 vCPUs (AMD EPYC).", "r²SCAN single point (22 atoms, 24 k-points, spin-polarised): 67 s on 4 vCPUs (Intel Xeon).", "r²SCAN single point, 4 runs (22 atoms): from 11 s (80 k-points, spin-polarised, light settings) to 38 s (200 k-points) on 16 vCPUs, summing to 87 s.", "r²SCAN relaxation (22 atoms, 96 k-points, 7 steps): 20 s on 16 vCPUs (AMD EPYC).", "r²SCAN single point with band energies (22 atoms, 135 k-points, bands at 159 k-points): 48 s on 16 vCPUs (Intel Xeon).", "Together these used 47 vCPU-minutes."]}}